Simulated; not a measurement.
{"formula": "VCu6Zn5", "space_group": "Cmmm", "property": "plasma frequency and Fermi velocity", "method": {"name": "r²SCAN", "program": "The DFT code and BoltzTraP2 26.3.1", "known_error": "In our tests on 28 metals, its plasma frequencies missed the measured ones by 13% in the median and were mostly too high, most of all in the magnets Fe and FeSn, at 1.7 and 2.6 times the measured."}, "notes": ["BoltzTraP2 interpolated the bands from 11634 irreducible k-points. The sums over the Fermi surface are at 300 K, without spin–orbit coupling. The plasma frequency is Drude's, unscreened. All electrons are taken to have one mean free path λ, which isn't calculated. Correlations that make electrons heavier are left out.", "These are the figures of the magnetic order that is given, and can change much with that order.", "The remaining notes are on the crystal's structure and ground state.", "r²SCAN can give a metal moments that are too large, or that the real one lacks, and can choose the wrong order."], "caution": "The crystal's structure or ground state is in some doubt; see the notes after the results.", "structure": {"cell": {"a": 4.093, "b": 12.234, "c": 6.051}, "sites": [["V", "2a", 0, 0, 0], ["Cu", "4l", 0, 0.5, 0.2569], ["Cu", "8n", 0, 0.1685, 0.2523], ["Zn", "2d", 0, 0, 0.5], ["Zn", "4i", 0, 0.3357, 0], ["Zn", "4j", 0, 0.3341, 0.5]], "relaxed_in": "r²SCAN", "starting_structure": "a calculated one from the Alexandria database"}, "values": {"plasma_frequency_eV": 3.57, "rms_fermi_velocity_1e5_m_per_s": 4.72, "resistivity_times_mean_free_path_1e-16_ohm_m2": 20.1, "lowest_plasma_frequency_eV": 3.37, "highest_plasma_frequency_eV": 3.73, "resistivity_times_mean_free_path_along_best_axis_1e-16_ohm_m2": 17.5, "resistivity_times_mean_free_path_along_worst_axis_1e-16_ohm_m2": 23.4}, "ground_state": {"method": "r²SCAN", "program": "dft", "energy_above_hull_meV_per_atom": 50, "magnetic_order": "antiferromagnetic"}, "notes_on_the_results": {"notes": ["The plasma frequency is 3.73 eV along b, 3.59 along c and 3.37 along a, with a root mean square of 3.57. On their own k-mesh, these sums have 0.28 states per eV and atom at the Fermi level.", "The resistivity times λ is 17.5 × 10⁻¹⁶ Ω m² along b, 20.2 along c and 23.4 along a, with a harmonic mean of 20.1.", "The remaining notes are on the crystal's structure and ground state.", "In its magnetic order, a distortion strains the crystal by up to 0.3%, which is averaged out in the structure that is given."]}, "run_times": {"this_property": ["r²SCAN single point with band energies, 77 runs (24 atoms, 288 k-points, spin-polarised): from 86 s (bands at 160 k-points) to 6.7 min (bands at 277 k-points) on 16 vCPUs, summing to 4.9 h.", "BoltzTraP2, band interpolation and Boltzmann transport, 4 runs (24 atoms, 14 bands): from 4 s (77 irreducible k-points) to 17 s (1,539 irreducible k-points) on 4 vCPUs (AMD EPYC), summing to 32 s.", "BoltzTraP2, band interpolation and Boltzmann transport, 2 runs (24 atoms, 14 bands): 47 s (4,114 irreducible k-points) and 7.7 min (11,634 irreducible k-points) on 32 vCPUs.", "Together these used 83 vCPU-hours."]}}